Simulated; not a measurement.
{"formula": "LaInO3", "space_group": "R-3c", "property": "phonon spectrum", "method": {"name": "harmonic phonons by finite displacements in r²SCAN", "program": "Our DFT code for the forces and phonopy 4.13 for the interpolation, with our own scripts for the force constants and sums", "known_error": "In our tests of r²SCAN, 11 of 136 crystals with a measured structure had an imaginary mode, and in 7 crystals whose lowest mode was at 20i to 73i cm⁻¹, VASP's lay within 9 cm⁻¹ of it."}, "notes": ["The force constants are from frozen waves at 8 distinct wavevectors, on a superlattice that is at least 16 Å across.", "The LO–TO splitting is from Born charges and ε∞ found by perturbation theory in our DFT code with r²SCAN.", "The zone's boundary is listed only where a wave doubles the cell.", "The dispersion's lines are in the reciprocal axes of the conventional cell, and run from Γ up to the wave that doubles the primitive cell. A point with * is interpolated, which is least sure for the lowest branches, and can make a real mode imaginary. At ζ = 0 the longitudinal modes have their shift for that direction.", "A negative frequency is an imaginary one.", "Wavevectors q are in the reciprocal axes of the conventional cell.", "The remaining notes are on the crystal's structure and ground state.", "The gap in r²SCAN is typically 20 to 30% too narrow, by our tests."], "caution": "Some of these results are doubtful; see the notes after them.", "values": {"has_imaginary_modes": true, "most_imaginary_frequency_cm-1": -80, "most_imaginary_at": "Γ", "highest_frequency_cm-1": 647, "optical_frequencies_at_gamma_cm-1": [-80, -35, -35, 39, 50, 50, 175, 175, 186, 195, 195, 217, 227, 227, 296, 333, 333, 390, 397, 397, 446, 446, 457, 522, 572, 572, 647], "frequencies_at_zone_boundary_cm-1": {"q = (0, 1/2, 1)": [-47, -38, 71, 74, 81, 106, 108, 123, 125, 136, 154, 168, 185, 187, 214, 233, 261, 272, 337, 359, 376, 384, 442, 487, 487, 541, 547, 562, 605, 633], "q = (1/2, 0, 1/2)": [-41, -41, -26, -26, 81, 81, 88, 88, 127, 127, 175, 175, 204, 204, 217, 217, 254, 254, 345, 345, 374, 374, 495, 495, 499, 499, 522, 522, 643, 643], "q = (0, 0, 3/2)": [44, 44, 44, 44, 71, 71, 160, 160, 160, 160, 170, 170, 206, 206, 206, 206, 304, 304, 368, 368, 368, 368, 434, 434, 519, 519, 519, 519, 629, 629]}, "dispersion_cm-1": {"(ζ, 0, 0)": {"ζ = 0": [-80, -35, -35, 0, 0, 0, 39, 50, 111, 175, 176, 186, 195, 195, 217, 227, 228, 296, 333, 390, 397, 397, 446, 446, 457, 513, 522, 572, 636, 647], "ζ = 3/4": [-11, 10, 58, 68, 74, 86, 99, 125, 129, 150, 171, 190, 196, 208, 215, 230, 241, 286, 342, 361, 377, 387, 457, 464, 489, 513, 525, 552, 623, 638], "ζ = 3/2": [-47, -38, 71, 74, 81, 106, 108, 123, 125, 136, 154, 168, 185, 187, 214, 233, 261, 272, 337, 359, 376, 384, 442, 487, 487, 541, 547, 562, 605, 633]}, "(ζ, ζ, 0)": {"ζ = 0": [-80, -35, -35, 0, 0, 0, 39, 50, 111, 175, 176, 186, 195, 195, 217, 227, 228, 296, 333, 390, 397, 397, 446, 446, 457, 513, 522, 572, 636, 647], "ζ = 1/3*": [-49, -34, 22, 71, 73, 98, 100, 110, 124, 137, 153, 172, 190, 207, 218, 235, 240, 255, 338, 345, 372, 383, 476, 493, 502, 510, 527, 548, 633, 634], "ζ = 1/2": [-47, -38, 71, 74, 81, 106, 108, 123, 125, 136, 154, 168, 185, 187, 214, 233, 261, 272, 337, 359, 376, 384, 442, 487, 487, 541, 547, 562, 605, 633]}, "(0, 0, ζ)": {"ζ = 0": [-35, -35, 0, 0, 0, 39, 50, 50, 142, 175, 175, 195, 195, 217, 227, 227, 296, 323, 333, 333, 390, 397, 397, 446, 446, 457, 572, 572, 598, 647], "ζ = 1/2*": [-51, -51, 33, 33, 38, 61, 91, 91, 136, 178, 178, 192, 192, 212, 225, 225, 299, 320, 336, 336, 398, 398, 398, 454, 456, 456, 566, 566, 604, 646], "ζ = 3/4*": [-48, -48, 39, 46, 46, 86, 113, 113, 132, 182, 182, 188, 188, 205, 222, 222, 301, 315, 340, 340, 396, 396, 407, 451, 469, 469, 558, 558, 610, 643], "ζ = 3/2": [44, 44, 44, 44, 71, 71, 160, 160, 160, 160, 170, 170, 206, 206, 206, 206, 304, 304, 368, 368, 368, 368, 434, 434, 519, 519, 519, 519, 629, 629]}}, "density_of_states": {"bin_width_cm-1": 40, "percent_of_modes": [3, 8, 10, 8, 9, 10, 5, 1, 6, 8, 0, 5, 8, 7, 1, 5, 2], "percent_imaginary": 6.2}, "mean_frequency_cm-1": null, "zero_point_energy_meV_per_atom": null, "vibrational_entropy_J_per_K_mol_atoms": null, "isochoric_heat_capacity_J_per_K_mol_atoms": null}, "structure": {"cell": {"a": 5.891, "c": 14.05}, "sites": [["La", "6a", 0, 0, 0.25], ["In", "6b", 0, 0, 0], ["O", "18e", 0.3977, 0, 0.25]], "relaxed_in": "r²SCAN", "starting_structure": "a guess, made by putting other elements into a known structure and scaling its cell"}, "ground_state": {"method": "r²SCAN", "program": "our DFT code", "energy_above_hull_meV_per_atom": 40, "magnetic_order": "none"}, "notes_on_the_results": {"notes": ["There are imaginary modes at 6 of the 8 wavevectors that were calculated. The lowest calculated mode is 80i cm⁻¹ at Γ. It has 58% of its kinetic energy on O and 37% on La, and moves the atoms mostly along c. O moves furthest. So the crystal would distort at 0 K, unless zero-point motion prevents it. Heat can make such a structure stable, which harmonic phonons can't show.", "The optical frequencies at Γ are without the shift of the longitudinal modes, which takes none above the highest.", "The sums over the modes don't count as values, since they need every mode to be real. With every imaginary mode, which is 6.2% of all, taken as a real one of the same size, the sums over the zone give a mean frequency of 275 cm⁻¹, a zero-point energy of 51.2 meV per atom, and at 298 K an entropy of 28.2 and a heat capacity of 20.8 J/(K·mol of atoms). The lowest gap in the spectrum runs from 323 to 333 cm⁻¹.", "The remaining notes are on the crystal's structure and ground state.", "The crystal lies 40 meV per atom above another structure of this formula, a measured one (COD 2013696) in space group Pnma."]}, "run_times": {"this_property": ["Our DFT code, r²SCAN single point, 30 runs: from 6 s (10 atoms, 4×4×4 k-mesh) to 22 s (20 atoms, 32 k-points) on 4 vCPUs (AMD EPYC), summing to 8.2 min.", "Our DFT code, r²SCAN single point, 33 runs (40 atoms, 16 k-points): 8 to 19 s each on 16 vCPUs (AMD EPYC), summing to 7.9 min.", "Our DFT code, r²SCAN DFPT permittivity and Born charges with their ground state (10 atoms, 4×4×4 k-mesh, further k-points of its own for the field's response): 16 s on 4 vCPUs (AMD EPYC).", "phonopy, phonon spectrum and thermal properties from given force constants (10 atoms): 3 s on 4 vCPUs (AMD EPYC).", "phonopy, phonon density of states from given force constants (10 atoms): 2 s on 4 vCPUs (AMD EPYC).", "phonopy, phonon dispersion from given force constants (10 atoms): 1 s on 4 vCPUs (AMD EPYC).", "Together these used 2.7 vCPU-hours."]}}